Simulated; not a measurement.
{"formula": "FeAsP", "space_group": "P2_1/c", "property": "Seebeck coefficient against doping and temperature", "of": {"carriers": "electrons"}, "method": {"name": "Boltzmann equation at a constant relaxation time, on HSE06's bands with spin–orbit coupling, as our own script fitted them to its levels and r²SCAN's", "program": "The DFT code and BoltzTraP2 26.3.1", "known_error": "In our tests on 16 doped crystals with gaps under 1 eV in r²SCAN, it missed 66 measured coefficients by 20 μV/K in the median, and nine in ten by under 70."}, "notes": ["BoltzTraP2 interpolated the bands from 625 k-points that symmetry leaves distinct, and misses further points near the edges by about 2 meV.", "Each mass is that of one parabolic band with as many electrons and the same conductivity or Seebeck coefficient.", "The values without an axis are for grains of all orientations side by side. In so low a symmetry the axes are the conductivity's principal ones, which are found anew at each doping and temperature.", "While one sign of carrier conducts, the coefficient depends on how the relaxation time changes with energy, and not on its length. The second set of values has scattering in proportion to the density of states, which in doped crystals missed measurements by more, nearly always falling short, and sometimes had the wrong sign.", "Doping only moves the Fermi level in the static crystal's bands, which is crude at 10²¹ per cm³. Phonon drag and polarons are left out, and whether the crystal can be so doped or so heated isn't calculated.", "The remaining notes are on the crystal's structure and ground state.", "r²SCAN puts the magnetic metals Cr, Fe and Co too low in energy beside many of their compounds, so one that has been made can seem unstable, most of all where that element is among its competing phases."], "caution": "Some of these results are doubtful; see the notes after them.", "values": {"seebeck_coefficient_microvolt_per_K": null}, "structure": {"cell": {"a": 5.595, "b": 5.799, "c": 5.807, "beta": 118.77}, "sites": [["Fe", "4e", 0.2399, 0.0064, 0.4917], ["As", "4e", 0.3353, 0.6311, 0.6659], ["P", "4e", 0.1592, 0.1372, 0.8147]], "relaxed_in": "r²SCAN", "starting_structure": "a calculated one from the Alexandria database"}, "ground_state": {"method": "r²SCAN", "program": "dft", "energy_above_hull_meV_per_atom": 33, "magnetic_order": "none"}, "notes_on_the_results": {"notes": ["The fit to HSE06's levels misses by more than our check allows. So the figures are only a guide, and aren't counted as this crystal's values.", "The bands are r²SCAN's, corrected by a fit to HSE06's own levels at 64 k-points. Near the edges the fit misses a point that is left out of it by about 41 meV, on average.", "The bands have a gap of 1.38 eV, against a gap of 0.57 eV in r²SCAN with spin–orbit coupling.", "Within 0.3 eV of their bottom, the conduction bands have minima at a point near k = (0.49, 0, −0.25) (2 valleys) and at a point near k = (0.6, 0.5, −0.31) (2 valleys, 0.28 eV higher). Here k is in the reciprocal axes of the conventional cell. Near the valence band's top the fit misses one of HSE06's own levels by 43 meV. Valleys with a barrier of under 15 meV between them count as one.", "The undoped values hang on the gap, and the coefficient above all on the assumption that electrons and holes have the same relaxation time. At 900 K they hold only for a perfect crystal, since a real one's defects can outnumber so few carriers. At 300 and 600 K the gap is too wide for the sums to give them.", "The highest power factor is sought among the dopings of 10¹⁷ to 10²¹ per cm³ that give the coefficient the carriers' own sign, and leave the Fermi level within 0.5 eV of the gap. At 900 K it is still rising at one of those limits.", "The remaining notes are on the crystal's structure and ground state.", "At its size, the gap in r²SCAN is typically 20 to 40% too narrow, by our tests, and can be under half the real one."]}, "run_times": {"this_property": ["r²SCAN+SOC single point with band energies, 11 runs (12 atoms, 120 k-points): from 12 s (bands at 35 k-points) to 50 s (bands at 53 k-points) on 16 vCPUs, summing to 5.4 min.", "Gaussian-process model of a hybrid's correction to the bands, 5 runs: 2 to 4 s each on 4 vCPUs (AMD EPYC), summing to 15 s.", "HSE06+SOC single point with band energies, 4 runs (12 atoms, 3×3×3 k-mesh, light settings): from 67 s to 1.8 min (both of those: bands at 12 k-points) on 16 vCPUs, summing to 6.2 min.", "BoltzTraP2, band interpolation and Boltzmann transport (12 atoms, 12 bands, 625 irreducible k-points): 40 s on 4 vCPUs (AMD EPYC).", "BoltzTraP2, band interpolation and search for valleys (12 atoms, 12 bands, 625 irreducible k-points): 31 s on 4 vCPUs (AMD EPYC).", "Together these used 3.2 vCPU-hours."]}}